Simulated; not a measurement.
{"formula": "RuRhPt2", "space_group": "R3m", "property": "plasma frequency and Fermi velocity", "method": {"name": "r²SCAN", "program": "The DFT code and BoltzTraP2 26.3.1", "known_error": "In our tests on 28 metals, its plasma frequencies missed the measured ones by 13% in the median and were mostly too high, most of all in the magnets Fe and FeSn, at 1.7 and 2.6 times the measured."}, "notes": ["BoltzTraP2 interpolated the bands from 338 irreducible k-points. The sums over the Fermi surface are at 300 K, without spin–orbit coupling. The plasma frequency is Drude's, unscreened. All electrons are taken to have one mean free path λ, which isn't calculated. Correlations that make electrons heavier are left out."], "structure": {"cell": {"a": 2.727, "c": 26.979}, "sites": [["Ru", "3a", 0, 0, 0], ["Rh", "3a", 0, 0, 0.2567], ["Pt", "3a", 0, 0, 0.5047], ["Pt", "3a", 0, 0, 0.7496]], "relaxed_in": "r²SCAN", "starting_structure": "a calculated one from the Alexandria database"}, "values": {"plasma_frequency_eV": 7.46, "rms_fermi_velocity_1e5_m_per_s": 5.2, "resistivity_times_mean_free_path_1e-16_ohm_m2": 4.97, "lowest_plasma_frequency_eV": 5.9, "highest_plasma_frequency_eV": 8.12, "resistivity_times_mean_free_path_along_best_axis_1e-16_ohm_m2": 4.21, "resistivity_times_mean_free_path_along_worst_axis_1e-16_ohm_m2": 7.78}, "ground_state": {"method": "r²SCAN", "program": "dft", "energy_above_hull_meV_per_atom": 25, "magnetic_order": "none"}, "notes_on_the_results": {"notes": ["The plasma frequency is 8.12 eV in the ab plane and 5.90 along c, with a root mean square of 7.46. On their own k-mesh, these sums have 1.14 states per eV and atom at the Fermi level.", "The resistivity times λ is 4.21 × 10⁻¹⁶ Ω m² in the ab plane and 7.78 along c, with a harmonic mean of 4.97."]}, "run_times": {"this_property": ["r²SCAN single point with band energies, 3 runs (4 atoms, 784 k-points): from 14 s (bands at 160 k-points) to 18 s (bands at 338 k-points) on 4 vCPUs (AMD EPYC), summing to 48 s.", "BoltzTraP2, band interpolation and Boltzmann transport, 2 runs (4 atoms, 9 bands): 17 s (160 irreducible k-points) and 20 s (338 irreducible k-points) on 4 vCPUs (Intel Xeon).", "Together these used 5.7 vCPU-minutes."]}}